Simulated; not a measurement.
{"formula": "CsAuF6", "space_group": "R-3", "property": "surface energy and band edges", "of": {"face": "(1 1 -2 0)", "termination": "F, with F at 0.46 Å and F at 1.05 Å beneath it as cut"}, "method": {"name": "r²SCAN on a slab, with HSE06 for the band edges that are marked so", "program": "dft", "known_error": "In our tests on ten faces, ionisation energies were on average 0.4 eV off in HSE06 and 0.8 in r²SCAN, and up to 1.1 and 1.7 too low (MgO), and seven faces' affinities 0.3 and 0.4 eV off on average, and up to 0.9 and 1.2; the surface energy is untested."}, "notes": ["The band edges are the crystal's own, and leave out the face's states in the gap.", "The cut breaks 11.1 Cs–F (3.11 Å) bonds per nm², for the two new faces together.", "The slab is bare and stoichiometric. A learned potential (PET-OMat) chose its cut and starting positions, from which r²SCAN relaxed it, with its middle held. A reconstruction may have been missed.", "The remaining notes are on the crystal's structure and ground state.", "In our tests on compounds of Rh, Ir, Pd, Pt or Au with oxygen or a halogen, the gap in r²SCAN was typically 30 to 50% narrower than HSE06's, which may itself be too wide.", "With spin–orbit coupling a gap in r²SCAN is usually too narrow, so it needn't be nearer the real one than the gap without."], "caution": "Some of these results are doubtful; see the notes after them.", "structure": {"cell": {"a": 7.864, "c": 7.968}, "sites": [["Cs", "3a", 0, 0, 0], ["Au", "3b", 0, 0, 0.5], ["F", "18f", 0.0496, 0.2165, 0.6411]], "relaxed_in": "r²SCAN", "starting_structure": "a calculated one from the Materials Cloud three-dimensional crystals database, as copied in the data set Massive Atomic Diversity", "slab": {"atoms": 40, "thickness_A": 19.7, "surface_cell": {"a": 5.26, "b": 6.99, "gamma": 100.2}}}, "values": {"surface_energy_J_per_m2": 0.1, "ionisation_energy_eV": 9.26, "electron_affinity_eV": 6.32, "ionisation_energy_hse06_eV": 10.52, "electron_affinity_hse06_eV": 5.92, "gap_at_face_eV": 2.83, "filled_surface_states_above_valence_top_eV": 0.11, "tensile_surface_stress_averaged_over_directions_N_per_m": 0.1, "outer_atoms_move_out_from_slab_middle_A": {"F": -0.03}}, "ground_state": {"method": "r²SCAN", "program": "dft", "energy_above_hull_meV_per_atom": 0, "magnetic_order": "none"}, "notes_on_the_results": {"notes": ["The face is weakly bound and r²SCAN lacks long-range dispersion forces, so its surface energy may be too low.", "The values leave out spin–orbit coupling, which takes the crystal's gap from 2.94 to 2.81 eV, and can move both band edges."]}, "run_times": {"this_property": ["The learned potential PET-OMat, first guess at the structure, which DFT may not use (8 atoms): 13 s on 4 vCPUs (AMD EPYC).", "The learned potential PET-OMat, screening and relaxations of candidate slabs, 3 runs (at most 128 atoms): from 88 s (1 face) to 9.0 min (14 faces) on 16 vCPUs (AMD EPYC), summing to 12 min.", "r²SCAN relaxation in a fixed cell, 5 runs (cell with vacuum): from 18 s (40 atoms, 12 k-points, 4 steps) to 89 s (64 atoms, 9 k-points, 6 steps) on 16 vCPUs, summing to 4.0 min.", "r²SCAN single point, 6 runs (cell with vacuum): from 6 s (24 atoms, 12 k-points) to 35 s (64 atoms, 9 k-points) on 16 vCPUs, summing to 2.0 min.", "r²SCAN single point, 4 runs: from 11 s (8 atoms, 84 k-points) to 24 s (24 atoms, 6 k-points, cell with vacuum) on 4 vCPUs (Intel Xeon), summing to 69 s.", "r²SCAN single point with band energies, 2 runs (cell with vacuum): 31 s (40 atoms, 12 k-points, bands at 29 k-points) and 66 s (64 atoms, 9 k-points, bands at 20 k-points) on 16 vCPUs (Intel Xeon).", "r²SCAN single point with band energies, 2 runs (8 atoms, bands at 1 k-point): 6 s (81 k-points) and 6 s (54 k-points) on 4 vCPUs (Intel Xeon).", "HSE06 single point with band energies (8 atoms, 81 k-points, bands at 2 k-points): 11 s on 16 vCPUs (Intel Xeon).", "HSE06 single point, 2 runs (cell with vacuum): 34 s (24 atoms, 6 k-points) and 68 s (40 atoms, 4 k-points) on 16 vCPUs (Intel Xeon).", "Together these used 5.9 vCPU-hours.", "These runs were for 3 cuts of its faces together."]}}